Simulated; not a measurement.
{"formula": "Sc(HCO2)3", "space_group": "R-3c", "property": "relaxed structure and formation energy", "method": {"name": "r²SCAN+rVV10", "program": "dft", "known_error": "On molecular and organic crystals with hydrogen in our tests, none with a Hubbard U, it put 14 formation energies 0.1 eV per atom below their measured enthalpies, and made volumes 5% too small, on average. Its competing phases and elements may have used one too. Put on one zero, their energies agreed within 0.13 meV per atom in nine of ten, but about one magnetic run in fifty ended in another state."}, "notes": ["The hull is built from a list of measured and predicted phases of these elements, in the same method. Most of those were relaxed by a learned potential and then loosely by DFT, which in a few left the potential's cell as it was.", "In our tests the cohesive energies of 22 transition metals missed by 0.4 eV per atom on average, and a compound carries its elements' errors in proportion.", "The formation energy leaves out zero-point energy, which matters with so much hydrogen.", "An organic compound can lie far above the hull and still keep, since its bonds change only over high barriers.", "Another structure of this formula may hold other molecules, as an isomer does, and then isn't a form of the same compound.", "The gap in r²SCAN+rVV10 is typically 20 to 30% too narrow, by our tests."], "structure": {"cell": {"a": 10.343, "c": 9.05}, "sites": [["Sc", "6b", 0, 0, 0], ["H", "18e", 0.3283, 0, 0.25], ["C", "18e", 0.2223, 0, 0.25], ["O", "36f", 0.0183, 0.1759, 0.372]], "relaxed_in": "r²SCAN+rVV10", "before_relaxation": {"source": "a measured one from the Crystallography Open Database", "space_group": "R-3c", "cell": {"a": 10.725, "c": 8.985}, "sites": [["Sc", "6b", 0, 0, 0], ["H", "18e", 0.302, 0, 0.25], ["C", "18e", 0.2136, 0, 0.25], ["O", "36f", 0.0137, 0.1682, 0.3725]]}}, "values": {"formation_energy_eV_per_atom": -1.502, "energy_above_hull_meV_per_atom": 123, "cohesive_energy_eV_per_atom": 5.46, "band_gap_eV": 4.18, "gap_is_direct": false, "least_direct_gap_eV": 4.2, "density_g_per_cm3": 2.14, "volume_Å3_per_atom": 10.75, "magnetic_order": "none", "dimensions_of_bonding": 1, "is_polar": false, "nearest_neighbours_Å": {"H–C": 1.1, "C–O": 1.26, "Sc–O": 2.08}, "neighbours": {"Sc": "6 O at 2.08 Å [ScO₆ octahedron]", "H": "1 C at 1.10 Å", "C": "1 H at 1.10 Å and 2 O at 1.26 Å (O–C–O 125°)", "O": "1 C at 1.26 Å and 1 Sc at 2.08 Å (C–O–Sc 149°)"}, "lowest_mixture_of_other_formulas": [{"formula": "Sc2(CO3)(OH)4", "space_group": "P2_1/c", "share_of_atoms": 0.538, "formation_energy_eV_per_atom": -2.195, "structure_is_by_analogy": true}, {"formula": "CO2", "space_group": "Pa-3", "share_of_atoms": 0.231, "formation_energy_eV_per_atom": -1.384, "structure_is_from": "the Materials Project"}, {"formula": "H2O", "space_group": "R-3", "share_of_atoms": 0.115, "formation_energy_eV_per_atom": -1.067, "structure_is_from": "the Materials Project"}, {"formula": "C", "share_of_atoms": 0.115}], "energy_above_that_mixture_meV_per_atom": 123}, "measured": ["Measured at 293 K: a = 10.725 Å and c = 8.985 Å (Ilyukhin and Petrosyants, Acta Crystallographica E, 2004; COD 2203173). The relaxed volume is 6.3% smaller. In the measured cell, the relaxed fractional coordinates put every atom but H within 0.10 Å of its measured place, and every H within 0.29 Å. A measured place of H is often rough, above all where it was found with X-rays, which hardly see H and put it too near the atom that it is bonded to.", "Measured: volume 11.48 Å³/atom (293 K, diffraction)."], "notes_on_the_results": {"notes": ["DFT reaches this structure both by itself and after a learned potential has taken the relaxation's first steps. No distortion of lower symmetry was looked for, except any that an order of spins or orbitals brings, so the crystal may be unstable against one.", "Its volume ends 6% smaller than in the measured structure from which it began. The calculation leaves out thermal and zero-point expansion.", "The strongest bonds, judged by their lengths, form chains, and the shortest contact between those is H–O at 2.60 Å. Between atoms other than H it is C–O at 3.07 Å.", "The formation energy is relative to hcp Sc (ferromagnetic in r²SCAN+rVV10, unlike the real metal; the moments lower it by about 40 meV per atom), H₂ molecules, graphite and O₂ molecules.", "Another structure of this formula, one from the Materials Project in space group P2_1/c, lies 4 meV per atom above the crystal, which counts as a tie, and its volume is about 4% larger.", "No moments survive from a start with parallel spins.", "The band gap is indirect, from a point near k = (0.49, 0.51, 0.19) to the zone-boundary point k = (0.5, 0.5, 0). At their nearest, the two edges' k-points lie 0.13 Å⁻¹ apart. The least direct gap lies at the zone-boundary point k = (0.5, 0.5, 0). Here k is in the reciprocal axes of the conventional cell."]}, "run_times": {"relaxation_and_ground_state": ["r²SCAN+rVV10 single point, 2 runs (26 atoms, 54 k-points, spin-polarised): 7 to 8 s each on 16 vCPUs (AMD EPYC).", "r²SCAN+rVV10 relaxation, 4 runs (26 atoms): from 8 s (3×3×3 k-mesh, 7 steps) to 12 s (54 k-points, 9 steps) on 16 vCPUs (AMD EPYC), summing to 39 s.", "r²SCAN+rVV10 single point with band energies, 2 runs (26 atoms, 54 k-points): 7 s (bands at 16 k-points) and 10 s (bands at 41 k-points) on 16 vCPUs (AMD EPYC).", "Together these used 19 vCPU-minutes."]}}